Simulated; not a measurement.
{"formula": "RuO(PO4)", "space_group": "C2/c", "property": "phonon spectrum", "method": {"name": "harmonic phonons by finite displacements in r²SCAN", "program": "The DFT code for the forces and phonopy 4.13 for the interpolation, with our own scripts for the force constants and sums", "known_error": "In our tests of r²SCAN on magnetic insulators, mostly with a U, the highest optical frequency at Γ, without any longitudinal shift, was typically 1% from the measured one and at worst 35% (17 crystals), and the entropy, which lacks the spins' part, up to 22% too low (4)."}, "notes": ["The force constants are from frozen waves at 6 distinct wavevectors, on a superlattice that is at least 10 Å across.", "The LO–TO splitting is from Born charges and ε∞ found by perturbation theory with PBEsol+U, on the crystal as relaxed in PBEsol+U, with a U of 3.5 eV on Ru, so the longitudinal modes and the highest frequency are less sure than the rest.", "The optical frequencies at Γ are without the shift of the longitudinal modes.", "The sums over the modes are given whether or not the crystal survives to each temperature, and leave out anharmonicity, thermal expansion and the spins' part.", "An instability between the calculated wavevectors could be missed, as could a weak one to a uniform strain.", "The Debye temperature is that of a Debye spectrum with the same mean frequency, and can lie far from the usual one, which rests on the sound waves.", "Wavevectors q are in the reciprocal axes of the conventional cell.", "The remaining notes are on the crystal's structure and ground state.", "r²SCAN can choose the wrong magnetic order, or give one to a crystal that really has none."], "caution": "Some of these results are doubtful; see the notes after them.", "structure": {"cell": {"a": 7.287, "b": 7.187, "c": 7.175, "beta": 119.74}, "sites": [["Ru", "4a", 0, 0, 0], ["P", "4e", 0, 0.3809, 0.25], ["O", "4e", 0, 0.9371, 0.25], ["O", "8f", -0.0084, 0.2623, 0.0668], ["O", "8f", 0.1903, 0.5114, 0.3423]], "relaxed_in": "r²SCAN", "starting_structure": "a calculated one from the Alexandria database"}, "values": {"has_imaginary_modes": false, "highest_frequency_cm-1": 1149, "optical_frequencies_at_gamma_cm-1": [89, 152, 157, 158, 161, 223, 236, 245, 246, 276, 288, 298, 317, 360, 360, 365, 370, 382, 408, 412, 431, 489, 499, 510, 517, 518, 592, 604, 610, 620, 818, 920, 951, 985, 986, 988, 1045, 1068, 1080], "highest_longitudinal_frequency_at_gamma_cm-1": 1140, "frequencies_at_zone_boundary_cm-1": {"q = (1/2, 1/2, 0)": [66, 77, 92, 121, 149, 173, 178, 184, 219, 232, 241, 269, 284, 289, 294, 299, 318, 349, 356, 382, 390, 411, 418, 438, 490, 507, 513, 513, 524, 571, 596, 620, 641, 818, 923, 959, 983, 985, 1015, 1057, 1069, 1142], "q = (1/2, 1/2, 1/2)": [76, 103, 116, 138, 161, 172, 184, 209, 214, 249, 257, 259, 267, 290, 320, 326, 340, 359, 369, 373, 389, 389, 411, 417, 502, 505, 511, 522, 599, 610, 618, 624, 795, 800, 934, 943, 986, 993, 1034, 1034, 1070, 1090], "q = (1, 0, 0)": [82, 122, 139, 140, 162, 163, 182, 198, 224, 228, 236, 248, 283, 288, 302, 318, 338, 339, 351, 357, 381, 390, 426, 435, 486, 488, 513, 516, 534, 593, 600, 614, 635, 818, 922, 956, 989, 993, 1024, 1050, 1066, 1124], "q = (1, 0, 1/2)": [90, 90, 162, 162, 196, 196, 210, 210, 220, 220, 254, 254, 279, 279, 312, 312, 337, 337, 372, 372, 388, 388, 411, 411, 509, 509, 522, 522, 588, 588, 631, 631, 795, 795, 942, 942, 991, 991, 1026, 1026, 1091, 1091], "q = (0, 0, 1/2)": [96, 96, 124, 124, 145, 145, 169, 169, 206, 206, 253, 253, 295, 295, 327, 327, 361, 361, 381, 381, 390, 390, 430, 430, 506, 506, 509, 509, 595, 595, 622, 622, 803, 803, 945, 945, 983, 983, 1043, 1043, 1066, 1066]}, "dispersion_cm-1": {"(ζ, 0, 0)": {"ζ = 0": [0, 0, 0, 89, 152, 157, 158, 161, 224, 236, 246, 250, 276, 288, 298, 317, 360, 360, 370, 382, 382, 408, 431, 471, 492, 499, 510, 517, 526, 592, 604, 610, 620, 818, 922, 951, 985, 986, 1045, 1068, 1080, 1141], "ζ = 1/2*": [33, 73, 126, 140, 151, 155, 186, 193, 206, 221, 249, 252, 291, 300, 306, 307, 318, 340, 348, 374, 397, 420, 420, 431, 489, 504, 505, 511, 518, 595, 606, 609, 632, 818, 923, 948, 983, 997, 1021, 1048, 1085, 1146], "ζ = 1": [82, 122, 139, 140, 162, 163, 182, 198, 224, 228, 236, 248, 283, 288, 302, 318, 338, 339, 351, 357, 381, 390, 426, 435, 486, 488, 513, 516, 534, 593, 600, 614, 635, 818, 922, 956, 989, 993, 1024, 1050, 1066, 1124]}, "(0, ζ, 0)": {"ζ = 0": [0, 0, 0, 89, 152, 158, 161, 162, 223, 236, 245, 257, 284, 288, 298, 317, 360, 364, 365, 370, 408, 408, 412, 431, 489, 499, 510, 518, 537, 592, 604, 609, 620, 818, 920, 985, 986, 988, 1031, 1068, 1080, 1094], "ζ = 1/2*": [49, 77, 82, 110, 164, 165, 182, 183, 201, 241, 249, 257, 260, 290, 301, 318, 350, 361, 366, 369, 384, 396, 418, 429, 487, 493, 510, 527, 528, 573, 588, 628, 639, 819, 921, 958, 975, 1006, 1039, 1062, 1067, 1104], "ζ = 1": [82, 122, 139, 140, 162, 163, 182, 198, 224, 228, 236, 248, 283, 288, 302, 318, 338, 339, 351, 357, 381, 390, 426, 435, 486, 488, 513, 516, 534, 593, 600, 614, 635, 818, 922, 956, 989, 993, 1024, 1050, 1066, 1124]}, "(0, 0, ζ)": {"ζ = 0": [0, 0, 0, 89, 152, 157, 158, 161, 236, 244, 246, 270, 276, 288, 312, 317, 360, 360, 368, 370, 382, 408, 413, 431, 499, 510, 517, 518, 592, 604, 609, 620, 695, 818, 933, 951, 985, 986, 1019, 1045, 1068, 1080], "ζ = 1/4*": [60, 61, 105, 108, 144, 152, 154, 163, 223, 224, 253, 260, 283, 302, 310, 338, 346, 361, 374, 381, 381, 414, 419, 422, 501, 507, 514, 516, 591, 601, 616, 622, 736, 823, 938, 949, 984, 985, 1028, 1046, 1067, 1074], "ζ = 1/2": [96, 96, 124, 124, 145, 145, 169, 169, 206, 206, 253, 253, 295, 295, 327, 327, 361, 361, 381, 381, 390, 390, 430, 430, 506, 506, 509, 509, 595, 595, 622, 622, 803, 803, 945, 945, 983, 983, 1043, 1043, 1066, 1066]}}, "density_of_states": {"bin_width_cm-1": 100, "percent_of_modes": [4, 14, 16, 17, 7, 13, 7, 1, 2, 9, 9, 1]}, "mean_frequency_cm-1": 485, "mean_frequency_by_element_cm-1": {"Ru": 268, "P": 614, "O": 503}, "debye_temperature_of_the_mean_frequency_K": 931, "widest_gap_cm-1": 86, "branch_groups": [{"branches": 24, "range_cm-1": [0, 471], "kinetic_energy_percent": {"O": 70, "Ru": 23}}, {"branches": 10, "range_cm-1": [486, 834], "kinetic_energy_percent": {"O": 74, "P": 21}}, {"branches": 8, "range_cm-1": [920, 1149], "kinetic_energy_percent": {"O": 74, "P": 26}}], "zero_point_energy_meV_per_atom": 90.2, "vibrational_free_energy_meV_per_atom": {"50 K": 90, "100 K": 89, "200 K": 83, "298 K": 70, "600 K": 0, "1000 K": -144}, "vibrational_entropy_J_per_K_mol_atoms": {"50 K": 0.8, "100 K": 3.2, "200 K": 9.4, "298 K": 15.1, "600 K": 28.6, "1000 K": 40.2}, "isochoric_heat_capacity_J_per_K_mol_atoms": {"50 K": 1.8, "100 K": 5.7, "200 K": 12.3, "298 K": 16.3, "600 K": 21.7, "1000 K": 23.6}, "isochoric_specific_heat_at_298_K_J_per_g_K": 0.538, "mean_on_site_force_constant_N_per_m": {"Ru": 579, "P": 879, "O": 325}, "rms_displacement_along_one_axis_at_298_K_Å": null, "rms_displacement_along_one_axis_at_0_K_Å": null, "rms_displacement_by_axis_at_298_K_Å": null}, "ground_state": {"method": "r²SCAN", "program": "dft", "energy_above_hull_meV_per_atom": 7, "magnetic_order": "antiferromagnetic"}, "notes_on_the_results": {"notes": ["No mode is imaginary at the wavevectors that were calculated. Between them the interpolation dips to 36i cm⁻¹ in a few modes, which is probably its own error. Calculated directly at q = (2/3, 0, −1/3), where it gave 22i, the lowest mode is 37 cm⁻¹. The interpolation dips at q = (0, 1/4, 1/8) too, where there is no direct result.", "The zone's boundary is listed only where a wave doubles the cell. The softest mode there has 54% of its kinetic energy on Ru and 39% on O.", "The displacements are unsettled and may be far off, and the sums at 50 to 200 K are less sure than the rest, since they rest on the longest waves, which the interpolation makes too soft.", "The forces are those of its calculated antiferromagnetic order at 0 K.", "The dispersion's lines are in the reciprocal axes of the conventional cell, and run from Γ up to the wave that doubles the primitive cell. A point with * is interpolated, which is least sure for the lowest branches, and can make a real mode imaginary. At ζ = 0 the longitudinal modes have their shift for that direction. Here the interpolation may well make the lowest modes too soft.", "The remaining notes are on the crystal's structure and ground state.", "The crystal lies 7 meV per atom above another structure of this formula, one from our own calculations in space group C2/c too but with its atoms arranged differently.", "Without a U, the gap in r²SCAN of a compound with moments on an open d shell can be several times too narrow.", "The ground state leaves out spin–orbit coupling, which is strong on Ru, and can change or remove the moments, and with them the order and any gap."]}, "run_times": {"this_property": ["r²SCAN single point, 130 runs (spin-polarised): from 27 s (28 atoms, 180 k-points) to 2.5 min (84 atoms, 60 k-points) on 16 vCPUs (AMD EPYC), summing to 2.7 h.", "PBEsol+U single point (28 atoms, 32 k-points, spin-polarised): 17 s on 4 vCPUs (AMD EPYC).", "PBEsol+U single point, 2 runs (28 atoms, spin-polarised): 11 s (120 k-points) and 17 s (128 k-points) on 16 vCPUs (AMD EPYC).", "PBEsol+U relaxation (28 atoms, 60 k-points, spin-polarised, 6 steps): 13 s on 16 vCPUs (AMD EPYC).", "PBEsol+U single point with band energies, 2 runs (28 atoms, 120 k-points, spin-polarised): 15 s (bands at 22 k-points) and 28 s (bands at 148 k-points) on 16 vCPUs (AMD EPYC).", "PBEsol+U DFPT permittivity and Born charges with their ground state (28 atoms, 120 k-points, 7×7×7 k-mesh for the density and further k-points of its own for the field's response, spin-polarised): 3.2 min on 32 vCPUs (AMD EPYC).", "phonopy, phonon spectrum and thermal properties from given force constants (14 atoms): 5 s on 4 vCPUs (AMD EPYC).", "phonopy, phonon density of states from given force constants (14 atoms): 4 s on 4 vCPUs (AMD EPYC).", "phonopy, phonon dispersion from given force constants (14 atoms): 2 s on 4 vCPUs (AMD EPYC).", "Together these used 45 vCPU-hours."]}}